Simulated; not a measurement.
{"formula": "Ba3Mg2Sb4", "space_group": "C2/m", "property": "band gap", "method": {"name": "HSE06, without phonons or spin–orbit coupling, but for the values that name the coupling", "program": "dft", "known_error": "In our tests HSE06 closed several narrow gaps, of up to 0.3 eV, and an optical one of 0.75 eV. A zero can also be false where the real crystal has a lower symmetry."}, "caution": "The crystal's structure or ground state is in some doubt; see the notes after the results.", "structure": {"cell": {"a": 18.062, "b": 4.847, "c": 7.8, "beta": 112.28}, "sites": [["Ba", "2a", 0, 0, 0], ["Ba", "4i", 0.1403, 0, 0.5727], ["Mg", "4i", 0.3234, 0, 0.024], ["Sb", "4i", 0.2076, 0, 0.1935], ["Sb", "4i", 0.4892, 0, 0.3102]], "relaxed_in": "r²SCAN+rVV10", "starting_structure": "a calculated one from the Open Quantum Materials Database"}, "values": {"band_gap_eV": 0.0, "band_gap_with_spin_orbit_eV": 0.0}, "ground_state": {"method": "r²SCAN+rVV10", "program": "dft", "energy_above_hull_meV_per_atom": 0, "band_gap_eV": 0.0, "band_gap_with_spin_orbit_eV": 0.0, "magnetic_order": "none"}, "notes_on_the_results": {"notes": ["The valence and conduction bands overlap, by at least 0.05 eV.", "When HSE06 is made self-consistent with spin–orbit coupling, any gap is still under 0.05 eV.", "The remaining notes are on the crystal's structure and ground state.", "The ground state's bands, in r²SCAN+rVV10, touch or overlap only slightly, and that functional can close a real gap."]}, "run_times": {"this_property": ["HSE06 single point with band energies (9 atoms, 48 k-points, bands at 6 k-points): 3.0 min on 16 vCPUs (AMD EPYC).", "HSE06+SOC single point with band energies (9 atoms, 48 k-points, bands at 4 k-points): 32 min on 32 vCPUs (AMD EPYC).", "Together these used 18 vCPU-hours."]}}